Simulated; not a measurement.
{"material": "amorphous SiO₂/largely crystalline HfO₂ with an oxide layer of 75% Nb and 25% Ba", "family": "dipole layers between amorphous silica and largely crystalline hafnia", "design": {"dopant": "Nb", "codopant": "Ba", "share": 25}, "added_cations_1e14_per_cm2": {"Ba": 1.81, "Nb": 5.44}, "method": "Learned potentials made this structure. NEP89 quenched the two films, and PET-MAD relaxed them, and then, with every mass set to 25 u, melted the middle of the stack at 5000 K, held it at 3200 K for 4.5 ps, cooled it to 1400 K in 9 ps and then to 100 K, and relaxed it. r²SCAN at 500 eV (PAW, Γ point, dipole correction) then relaxed it for up to 12 steps, towards 0.12 eV/Å. Atoms tagged 0 stayed where the potentials put them, and those tagged 2 moved as one body. The undoped stacks' and crystalline oxides' values were calculated beforehand in the DFT code, with the same PAW files. A threshold shift is the vacuum step of a blank, which is the same stack with a layer of HfO₂, less this stack's.", "check_against_measurements": "This method missed its check: for six elements, differences between mean shifts were 0.32 V off, where 0.25 was allowed and predicting no change gives 0.44. That supports a large change's direction, and not its size. The other quantities are unchecked. No measured shift was compared for Ba. No measured shift was compared for Nb.", "limits": "There is no silicon channel, gate metal or fixed charge, and the layer was put at the interface by hand. The potentials have no explicit long-range electrostatics. PET-MAD's energies favour large dipoles more than r²SCAN's do, so it probably exaggerates differences between layers. The slab's free faces can set its gap. The melt's height is fixed by an assumed volume for each oxide, which the added thickness mostly repeats.", "note": "This is one small glass. Its step scatters from glass to glass by 0.6 to 1.2 V, depending on the layer, so only the mean of many is a prediction. A state's shares are as the DFT code divides it among the atoms, and another division would give other shares.", "zero_of_the_shifts": "The blank only adds HfO₂ to HfO₂, which should shift nothing, yet its vacuum step lies 0.26 ± 0.05 V from that of the stack with no layer, for an unknown cause. So the zero of these shifts is unsure by about that much, and those from the blank were mostly more negative than the measured ones.", "threshold_shift_of_all_cells_V": {"mean": -0.672, "standard_error": 0.066, "cells": 127, "mean_from_the_stack_with_no_layer": -0.406}, "r2SCAN": {"vacuum_step_hafnia_less_silica_eV": -0.637, "slab_gap_eV": 3.422, "highest_filled_state_shares": {"Si": 0.0, "O": 0.95, "Hf": 0.05, "Ba": 0.0, "Nb": 0.0}, "lowest_empty_state_shares": {"Si": 0.03, "O": 0.31, "Hf": 0.0, "Ba": 0.0, "Nb": 0.65}, "threshold_shift_V": -0.836, "largest_force_left_eV_per_angstrom": 0.083, "dopants": {"Ba": {"effective_coordination_number": 5.21, "oxygen_bond_angstrom": 2.714, "share_of_its_oxygens_on_Si": 0.31, "share_of_its_oxygens_on_Hf": 0.46}, "Nb": {"effective_coordination_number": 4.39, "oxygen_bond_angstrom": 1.901, "share_of_its_oxygens_on_Si": 0.35, "share_of_its_oxygens_on_Hf": 0.35}}, "Si_O_Si_bridges": 44, "oxygens_on_one_Si": 8, "O_O_bonds": 0}, "structure_from_the_learned_potentials": {"cell_angstrom": [10.5, 10.5, 30.0], "elements": "Si Si O O O O O Si O O Si O O O Si O O O Si O O Si Si O O O O Si O O O O Si O Si O Si O Si O O O O O Si O Si Si Si O O Si Si O O O O O O Si O O O O O Si O Si Si O Si O O O O Hf O Hf Hf Hf O O O O O O Hf Hf Hf O O O Hf Hf Hf O O O O O Hf O O O O Hf Hf O O Hf O Hf O O O Hf Hf O O O Hf Hf O O Hf O Hf Hf O Hf O Hf O O O O O O O O O O O O Ba Ba Nb O O O O O O Nb O Nb Nb O O O Nb O O O O O O O Nb", "tags": "0001110101000000110010010001101100011110110111111000000001011011000101102221221221121121121221121121222211112222121212121211112221221111111122221111111111111111111111111", "positions_angstrom": [[7.484, 8.54, 6.323], [7.099, 0.85, 6.312], [1.597, 6.34, 5.981], [3.966, 0.651, 11.775], [4.34, 6.661, 10.729], [8.461, 9.713, 11.679], [4.735, 9.194, 8.99], [1.741, 8.584, 11.715], [6.748, 2.186, 5.445], [0.262, 0.558, 11.054], [2.865, 2.581, 6.448], [6.34, 3.605, 7.556], [8.898, 7.745, 6.37], [1.711, 3.65, 6.011], [1.023, 4.974, 6.622], [5.766, 0.5, 7.211], [2.773, 4.898, 12.1], [8.342, 4.393, 12.257], [5.43, 6.338, 6.087], [4.28, 2.982, 5.808], [6.377, 0.781, 12.311], [6.027, 9.98, 8.462], [9.657, 0.68, 8.142], [10.33, 2.994, 11.464], [5.428, 6.012, 7.702], [2.886, 7.628, 7.938], [1.308, 4.886, 8.224], [3.153, 5.582, 10.67], [1.773, 6.333, 10.233], [9.919, 5.189, 6.431], [6.328, 0.253, 9.879], [0.182, 5.334, 12.684], [6.574, 5.019, 8.339], [10.076, 2.051, 8.936], [5.82, 3.424, 6.015], [2.026, 2.332, 10.303], [5.381, 1.017, 11.019], [8.279, 2.146, 16.942], [1.702, 5.731, 12.981], [6.456, 7.503, 5.657], [4.801, 2.271, 10.153], [9.904, 5.181, 10.176], [7.07, 8.876, 7.871], [2.015, 7.292, 12.688], [5.878, 6.293, 11.105], [6.462, 5.255, 9.959], [9.808, 4.487, 11.63], [3.65, 10.286, 13.118], [9.778, 9.801, 10.783], [3.097, 2.569, 8.048], [2.08, 8.963, 5.852], [1.762, 10.338, 6.682], [2.645, 7.499, 6.333], [8.332, 1.097, 7.332], [2.472, 10.2, 8.126], [7.482, 9.965, 5.511], [10.321, 6.966, 8.381], [2.61, 8.826, 10.375], [4.007, 6.961, 5.644], [0.568, 5.86, 9.285], [2.16, 9.699, 12.828], [2.395, 1.121, 5.927], [9.416, 9.961, 9.2], [3.597, 4.428, 9.684], [0.201, 0.15, 7.011], [9.241, 6.435, 7.26], [7.943, 5.784, 7.951], [0.45, 2.001, 10.37], [3.154, 8.936, 8.86], [0.193, 8.536, 11.243], [3.381, 2.839, 9.584], [5.884, 4.93, 5.359], [5.632, 4.162, 22.624], [5.634, 7.663, 22.618], [8.159, 0.669, 22.819], [0.112, 7.618, 20.483], [8.156, 7.667, 22.816], [4.375, 0.662, 24.202], [5.563, 0.668, 20.561], [9.625, 4.165, 24.214], [2.905, 7.66, 22.809], [4.264, 9.642, 20.301], [6.816, 2.421, 20.972], [0.384, 0.676, 22.62], [1.642, 4.238, 19.24], [1.515, 5.985, 20.997], [4.376, 4.161, 24.207], [8.1, 2.342, 19.275], [2.637, 9.235, 19.102], [5.665, 2.415, 24.582], [9.477, 2.369, 20.804], [0.381, 4.163, 22.631], [9.625, 7.666, 24.203], [7.922, 6.112, 19.115], [0.165, 4.072, 20.535], [3.226, 2.408, 24.636], [1.538, 9.322, 20.912], [6.782, 0.725, 18.945], [0.417, 9.417, 24.565], [2.611, 9.689, 17.025], [1.793, 9.413, 23.097], [0.383, 7.662, 22.62], [2.909, 0.666, 22.811], [3.226, 9.411, 24.623], [9.808, 3.427, 18.57], [0.223, 0.643, 20.485], [5.497, 4.188, 20.45], [4.281, 5.936, 20.757], [8.475, 5.921, 24.635], [9.628, 0.667, 24.205], [5.636, 0.673, 22.622], [1.789, 2.413, 23.11], [6.704, 7.773, 19.036], [5.664, 9.414, 24.569], [9.533, 9.466, 20.695], [7.041, 5.915, 23.107], [2.809, 2.551, 19.214], [8.156, 4.166, 22.828], [7.871, 6.279, 17.094], [3.226, 5.916, 24.633], [5.335, 7.719, 20.461], [7.044, 9.417, 23.106], [1.45, 7.587, 18.955], [1.726, 2.674, 17.358], [8.123, 9.448, 19.139], [7.062, 4.145, 19.054], [4.374, 7.66, 24.197], [1.789, 5.91, 23.11], [8.478, 9.416, 24.634], [2.847, 5.9, 19.295], [0.415, 5.918, 24.581], [7.041, 2.417, 23.112], [4.333, 2.261, 20.521], [6.737, 3.712, 14.768], [6.801, 9.446, 20.951], [4.13, 4.206, 18.955], [6.757, 5.965, 20.898], [1.988, 5.528, 14.54], [9.494, 5.712, 20.396], [1.562, 2.398, 20.966], [8.477, 2.415, 24.641], [5.665, 5.914, 24.574], [0.417, 2.412, 24.584], [2.905, 4.162, 22.825], [3.227, 7.726, 15.499], [6.12, 1.421, 15.891], [7.214, 4.998, 13.652], [5.77, 5.448, 12.511], [3.107, 2.939, 15.32], [0.604, 0.937, 16.109], [1.788, 0.658, 19.113], [6.652, 7.673, 11.477], [5.609, 7.722, 16.021], [10.098, 2.389, 16.949], [9.226, 7.725, 18.982], [7.38, 7.736, 16.042], [2.555, 0.973, 16.346], [9.436, 0.688, 18.827], [4.846, 9.175, 13.169], [7.908, 9.239, 17.042], [1.993, 4.2, 15.998], [0.055, 3.787, 15.771], [2.662, 5.523, 17.104], [3.964, 7.624, 18.87], [7.395, 9.158, 14.245], [7.858, 6.526, 14.438], [3.894, 1.463, 17.591], [3.521, 0.401, 14.653], [6.809, 9.33, 12.574]]}, "structure_after_r2SCAN": {"cell_angstrom": [10.5, 10.5, 30.0], "elements": "Si Si O O O O O Si O O Si O O O Si O O O Si O O Si Si O O O O Si O O O O Si O Si O Si O Si O O O O O Si O Si Si Si O O Si Si O O O O O O Si O O O O O Si O Si Si O Si O O O O Hf O Hf Hf Hf O O O O O O Hf Hf Hf O O O Hf Hf Hf O O O O O Hf O O O O Hf Hf O O Hf O Hf O O O Hf Hf O O O Hf Hf O O Hf O Hf Hf O Hf O Hf O O O O O O O O O O O O Ba Ba Nb O O O O O O Nb O Nb Nb O O O Nb O O O O O O O Nb", "tags": "0001110101000000110010010001101100011110110111111000000001011011000101102221221221121121121221121121222211112222121212121211112221221111111122221111111111111111111111111", "positions_angstrom": [[7.484, 8.54, 6.323], [7.099, 0.85, 6.312], [1.597, 6.34, 5.981], [3.989, 0.527, 11.611], [4.368, 6.651, 10.724], [8.48, 9.713, 11.642], [4.735, 9.194, 8.99], [1.751, 8.565, 11.703], [6.748, 2.186, 5.445], [0.29, 0.548, 11.028], [2.865, 2.581, 6.448], [6.34, 3.605, 7.556], [8.898, 7.745, 6.37], [1.711, 3.65, 6.011], [1.023, 4.974, 6.622], [5.766, 0.5, 7.211], [2.766, 4.862, 12.024], [8.357, 4.369, 12.209], [5.43, 6.338, 6.087], [4.28, 2.982, 5.808], [6.365, 0.73, 12.284], [6.027, 9.98, 8.462], [9.657, 0.68, 8.142], [10.373, 2.989, 11.456], [5.428, 6.012, 7.702], [2.886, 7.628, 7.938], [1.308, 4.886, 8.224], [3.172, 5.584, 10.627], [1.804, 6.353, 10.192], [9.919, 5.189, 6.431], [6.374, 0.268, 9.842], [0.211, 5.307, 12.713], [6.574, 5.019, 8.339], [10.076, 2.051, 8.936], [5.82, 3.424, 6.015], [2.055, 2.331, 10.295], [5.411, 1.007, 10.974], [8.7, 2.137, 16.767], [1.743, 5.701, 12.956], [6.456, 7.503, 5.657], [4.83, 2.294, 10.158], [9.934, 5.191, 10.192], [7.07, 8.876, 7.871], [2.03, 7.264, 12.642], [5.893, 6.24, 11.115], [6.463, 5.21, 9.955], [9.842, 4.478, 11.639], [3.733, 10.206, 12.988], [9.802, 9.793, 10.762], [3.097, 2.569, 8.048], [2.08, 8.963, 5.852], [1.762, 10.338, 6.682], [2.645, 7.499, 6.333], [8.332, 1.097, 7.332], [2.472, 10.2, 8.126], [7.482, 9.965, 5.511], [10.321, 6.966, 8.381], [2.612, 8.812, 10.363], [4.007, 6.961, 5.644], [0.579, 5.866, 9.284], [2.205, 9.675, 12.807], [2.395, 1.121, 5.927], [9.43, 9.95, 9.182], [3.623, 4.439, 9.63], [0.201, 0.15, 7.011], [9.241, 6.435, 7.26], [7.943, 5.784, 7.951], [0.478, 1.998, 10.359], [3.154, 8.936, 8.86], [0.202, 8.524, 11.234], [3.407, 2.848, 9.578], [5.884, 4.93, 5.359], [6.145, 4.132, 22.401], [6.148, 7.632, 22.394], [8.673, 0.638, 22.595], [0.623, 7.584, 20.254], [8.67, 7.637, 22.592], [4.889, 0.632, 23.978], [6.064, 0.634, 20.351], [10.138, 4.134, 23.99], [3.419, 7.629, 22.585], [4.777, 9.62, 20.08], [7.319, 2.379, 20.758], [0.898, 0.645, 22.397], [2.136, 4.21, 19.016], [2.029, 5.963, 20.77], [4.89, 4.13, 23.984], [8.579, 2.322, 19.079], [3.142, 9.198, 18.902], [6.179, 2.384, 24.358], [9.979, 2.33, 20.596], [0.894, 4.132, 22.407], [10.139, 7.635, 23.979], [8.432, 6.075, 18.917], [0.666, 4.039, 20.316], [3.739, 2.378, 24.413], [2.047, 9.291, 20.69], [7.271, 0.693, 18.722], [0.93, 9.387, 24.341], [3.092, 9.635, 16.846], [2.307, 9.383, 22.874], [0.896, 7.631, 22.396], [3.423, 0.635, 22.588], [3.74, 9.38, 24.399], [10.279, 3.41, 18.38], [0.723, 0.617, 20.264], [5.996, 4.157, 20.238], [4.8, 5.895, 20.54], [8.989, 5.89, 24.412], [10.142, 0.636, 23.982], [6.149, 0.642, 22.399], [2.303, 2.382, 22.887], [7.199, 7.734, 18.799], [6.178, 9.383, 24.346], [10.045, 9.438, 20.459], [7.555, 5.885, 22.884], [3.311, 2.528, 19.012], [8.67, 4.135, 22.604], [8.317, 6.205, 16.903], [3.74, 5.885, 24.41], [5.845, 7.688, 20.245], [7.557, 9.387, 22.882], [1.944, 7.559, 18.716], [2.154, 2.621, 17.186], [8.622, 9.418, 18.922], [7.558, 4.121, 18.866], [4.887, 7.63, 23.974], [2.302, 5.879, 22.886], [8.991, 9.386, 24.41], [3.358, 5.863, 19.076], [0.929, 5.887, 24.358], [7.555, 2.386, 22.889], [4.84, 2.225, 20.305], [6.851, 3.633, 14.738], [7.318, 9.414, 20.718], [4.631, 4.165, 18.75], [7.27, 5.95, 20.68], [2.153, 5.522, 14.479], [10.013, 5.69, 20.182], [2.065, 2.369, 20.741], [8.991, 2.385, 24.418], [6.178, 5.884, 24.35], [0.931, 2.382, 24.361], [3.419, 4.131, 22.601], [3.527, 7.643, 15.334], [6.612, 1.124, 15.799], [7.232, 4.935, 13.62], [5.749, 5.382, 12.506], [3.462, 2.919, 15.082], [1.024, 0.851, 15.963], [2.281, 0.626, 18.886], [6.721, 7.592, 11.461], [5.883, 7.669, 16.084], [10.521, 2.319, 16.778], [9.724, 7.696, 18.751], [7.644, 7.669, 15.974], [2.954, 0.926, 16.202], [9.93, 0.675, 18.598], [4.867, 9.031, 12.998], [8.308, 9.227, 16.821], [2.403, 4.139, 15.862], [0.469, 3.686, 15.589], [3.178, 5.469, 16.904], [4.456, 7.593, 18.692], [7.404, 9.158, 14.192], [7.898, 6.505, 14.312], [4.352, 1.444, 17.377], [3.789, 0.374, 14.478], [6.833, 9.274, 12.516]]}, "run_times": ["melt and quench of 2 cells with the learned potential PET-MAD, 64 runs (169 atoms): 2,236 to 5,344 s each on 4 vCPUs (AMD EPYC, Intel Xeon).", "r²SCAN relaxation, 127 runs (169 atoms): 127 to 1,087 s each on 16 vCPUs (AMD EPYC, Intel Xeon).", "HSE06 single point, 4 runs (169 atoms): 777 to 958 s each on 16 vCPUs (Intel Xeon)."]}